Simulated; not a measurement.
{"formula": "NdVO4", "space_group": "I4_1/amd", "property": "relaxed structure and ground state", "method": {"name": "SCAN", "program": "VASP 6.6.1", "in_general": "The crystal is relaxed with density functional theory in VASP, a plane-wave PAW code, using SCAN, a meta-GGA functional, with spin. DFT starts from a learned potential's guess (PET-MAD or PET-OMat) where that lies near the starting structure, and from the starting structure too where the guess goes far. A few collinear magnetic orders are tried wherever a moment survives, and the relaxation keeps the starting symmetry unless such an order lowers it. All this is at 0 K, for perfectly ordered crystals, without zero-point energy, spin–orbit coupling, a Hubbard U or long-range dispersion forces. VASP gives the energies, forces and stresses, and our own optimiser moves the atoms and the cell, with the stress corrected for the finite cutoff.", "caveats": ["Holding 4f in the core can leave false steps in formation energy against La and Lu, which keep it in the valence. We haven't measured them in SCAN. A frozen 4f shell overstates the lanthanides' contraction. In our r²SCAN tests against measured cells, insulators' volumes were typically 2% too large with Pr or Nd and 1 to 2% too small with Dy to Tm, against 0.5% too large with Y, La or Lu.", "Our PAW files hold the 4f electrons of Nd in the core, as those of a trivalent ion, so its 4f moments and levels are left out unless a method treats that shell by name."]}, "notes": ["Nd is calculated as trivalent, with its 4f electrons held in the core, so their moment and levels are left out.", "Holding 4f in the core can leave false steps in formation energy against La and Lu, which keep it in the valence. We haven't measured them in SCAN. A frozen 4f shell overstates the lanthanides' contraction. In our r²SCAN tests against measured cells, insulators' volumes were typically 2% too large with Pr or Nd and 1 to 2% too small with Dy to Tm, against 0.5% too large with Y, La or Lu."], "values": {"volume_Å3_per_atom": 14.41, "density_g_per_cm3": 4.98, "formation_energy_eV_per_atom": -3.288, "band_gap_eV": 3.38, "least_direct_gap_eV": 3.38, "magnetic_order_without_4f_moments": "none"}, "structure": {"origin_choice": 2, "cell": {"a": 7.337, "c": 6.424}, "sites": [["Nd", "4a", 0, 0.75, 0.125], ["V", "4b", 0, 0.25, 0.375], ["O", "16h", 0, 0.0704, 0.206]], "relaxed_in": "SCAN", "starting_structure": "a measured one from the Crystallography Open Database", "before_relaxation": {"space_group": "I4_1/amd", "origin_choice": 2, "cell": {"a": 7.33, "c": 6.43}, "sites": [["Nd", "4a", 0, 0.75, 0.125], ["V", "4b", 0, 0.25, 0.375], ["O", "16h", 0, 0.06, 0.225]]}}, "measured": ["Measured at an unlisted temperature: a = 7.330 Å and c = 6.430 Å (Milligan and Vernon, Journal of Physical Chemistry 56, 145, 1952; COD 1527827). The relaxed volume is 0.1% larger. In the measured cell, the relaxed fractional coordinates put every atom within 0.15 Å of its measured place."], "notes_on_the_results": {"notes": ["Relaxed NdVO₄: space group I4_1/amd, 12 atoms in the primitive cell, 14.41 Å³ per atom, 4.98 g/cm³", "Neighbours: Nd has 8 O (4 at 2.41 and 4 at 2.50 Å) [distorted NdO₈ triangular dodecahedron]. V has 4 O at 1.71 Å [VO₄ tetrahedron, angles 101 to 114°]. O has 1 V at 1.71 Å and 2 Nd at 2.41 and 2.50 Å. The shortest Nd–V distance is 3.21 Å.", "DFT ends in this structure both from the starting structure and from a learned potential's guess.", "Formation energy: −3.288 eV per atom, from double hcp Nd (space group P6_3/mmc), bcc V (space group Im-3m, ferromagnetic in SCAN, unlike the real metal) and O₂ molecules.", "Magnetism: no moments survive from a start with parallel spins. Nd's 4f moment is left out, since its 4f electrons are held in the core.", "Band gap (SCAN): 3.38 eV, direct, at Γ."]}, "run_times": {"this_calculation": ["The learned potential PET-OMat, first guess at the structure, which DFT may not use (12 atoms): 9 s on 4 vCPUs (AMD EPYC).", "VASP, SCAN single point, 3 runs (12 atoms): from 5.0 min to 6.0 min (both of those: 3×3×3 k-mesh, spin-polarised, light settings) on 4 vCPUs, summing to 16 min.", "The learned potential PET-OMat, finite-difference Hessian to precondition DFT's relaxation, 2 runs (12 atoms): 8 s each on 4 vCPUs (Intel Xeon).", "VASP, SCAN relaxation, 2 runs (12 atoms, 3×3×3 k-mesh): 5.2 min (3 steps) and 9.8 min (5 steps) on 16 vCPUs (AMD EPYC).", "VASP, SCAN single point with band energies (12 atoms, 45 k-points, bands at 85 k-points): 5.2 min on 16 vCPUs (Intel Xeon).", "Together these used 6.5 vCPU-hours."]}}